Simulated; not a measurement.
{"formula": "Sr2YCr3O8", "space_group": "P4/mmm", "property": "band gap", "method": {"name": "HSE06, without phonons or spin–orbit coupling", "program": "dft", "known_error": "In our tests HSE06 left no gap in two magnets that are measured to have one of about 1 eV or more."}, "notes": ["The calculation keeps the crystal's symmetry, so it could miss a gap that needs orbitals or charges to order, or atoms to pair.", "The remaining notes are on the crystal's structure and ground state.", "r²SCAN+U can choose the wrong magnetic order, or give one to a crystal that really has none."], "caution": "The crystal's structure or ground state is in some doubt; see the notes after the results.", "values": {"band_gap_eV": 0.0, "sizes_of_the_largest_moments_within_atomic_spheres_μB": {"Cr": 2.32}}, "structure": {"cell": {"a": 3.861, "c": 11.378}, "sites": [["Sr", "2g", 0, 0, 0.3451], ["Y", "1a", 0, 0, 0], ["Cr", "1d", 0.5, 0.5, 0.5], ["Cr", "2h", 0.5, 0.5, 0.161], ["O", "2e", 0, 0.5, 0.5], ["O", "2h", 0.5, 0.5, 0.3234], ["O", "4i", 0, 0.5, 0.124]], "relaxed_in": "r²SCAN+U (U = 1 eV on Cr)", "starting_structure": "a guess, made by putting other elements into a known structure and scaling its cell"}, "ground_state": {"method": "r²SCAN+U", "program": "dft", "energy_above_hull_meV_per_atom": 90, "band_gap_eV": 0.0, "magnetic_order": "ferrimagnetic", "kind_of_order_is_decided_in_this_method": false}, "notes_on_the_results": {"notes": ["It isn't counted as a half-metal in HSE06: the minority spin has a gap of 0.44 eV, but the Fermi level lies at or beyond its lower edge.", "The remaining notes are on the crystal's structure and ground state.", "The magnetic order is undecided, since the lowest states are too close to rank with confidence.", "The crystal comes out as a metal with its U, which suits insulators: a U favours moments, and an order of charges or orbitals that would open a gap can be missed."]}, "run_times": {"this_property": ["HSE06 single point with band energies, 2 runs (14 atoms, 147 k-points, bands at 6 k-points, spin-polarised): 4.2 to 4.5 min each on 16 vCPUs (AMD EPYC).", "PBEsol+U single point, 6 runs (14 atoms, 16 k-points, spin-polarised): 7 to 18 s each on 4 vCPUs (AMD EPYC), summing to 69 s.", "PBEsol+U search for the lowest filling of the orbitals (14 atoms, 16 k-points, spin-polarised, light settings): 43 s on 4 vCPUs (AMD EPYC).", "Together these used 2.4 vCPU-hours."]}}